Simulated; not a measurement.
{"formula": "Bi2Cu2O2SeS", "space_group": "P4mm", "property": "Pockels effect", "method": {"name": "r²SCAN perturbation theory for χ⁽²⁾, the Raman tensors, the Born charges and the vibrations at Γ, in a clamped cell at 0 K and at low optical frequency", "program": "The DFT code, with our own scripts for combining those by Veithen, Gonze and Ghosez's formula", "known_error": "In our tests on three crystals whose gaps in r²SCAN are under 1.5 eV, CdSe's r was 0.9 times the measured one, GaAs's 1.4 times, and CuCl's had the wrong sign."}, "notes": ["r is in Voigt's notation, with x, y and z along a, b and c. Symmetry gives the entries that aren't listed, and all change sign in the inverted crystal.", "Each largest value is over all polarisations of the light and directions of the field. The field's sense, which isn't given, is the one that makes r positive, and its parts' signs follow that.", "A field E changes the refractive index n by −n³rE/2.", "Copper's filled 3d levels lie too high in r²SCAN, which often makes the gap far too narrow, so the electrons' response may be several times too large.", "If spin–orbit coupling, which this response leaves out, makes the real gap narrower than r²SCAN's is without it, the electrons' response is probably larger, and if it closes or inverts the gap these values don't hold.", "Where a cation has a lone pair, as Pb, Bi and Sn can, r²SCAN can greatly overstate the polar distortion, as it did in PbTiO₃ and Sn₂P₂S₆.", "The tests that give the known error had no compound of Bi.", "The remaining notes are on the crystal's structure and ground state.", "The ground state's two gaps alone don't show whether spin–orbit coupling has inverted the bands.", "r²SCAN puts Cu's and Ag's filled d levels too high, so such a compound's gap is typically 0.6 to 1.1 eV too narrow, and can close.", "With spin–orbit coupling a gap in r²SCAN is usually too narrow, unless the bands are inverted, so it needn't be nearer the real one than the gap without."], "values": {"largest_r_pm_per_V": 4.65, "largest_n3r_pm_per_V": 163, "largest_n3r_over_the_permittivity_along_the_field_pm_per_V": 4.34, "of_the_largest_r": {"light_polarised": "along c", "field": "along c", "electrons_part_pm_per_V": 0.19, "ions_part_pm_per_V": 4.46, "clamped_permittivity_along_the_field": 37.5, "vibrations_that_give_most": [{"frequency_cm-1": 138, "part_pm_per_V": 2.58, "kinetic_energy": "50% on Cu and 41% on Se"}, {"frequency_cm-1": 81, "part_pm_per_V": 2.18, "kinetic_energy": "35% on Bi, 28% on Cu and 28% on Se"}, {"frequency_cm-1": 235, "part_pm_per_V": -1.34, "kinetic_energy": "75% on S and 19% on Se"}]}, "r_pm_per_V": {"r33": 4.65, "r13": 1.84, "r51": 1.11}, "electrons_parts_pm_per_V": {"r33": 0.19, "r13": -0.03, "r51": -0.03}, "ions_parts_pm_per_V": {"r33": 4.46, "r13": 1.87, "r51": 1.14}, "refractive_indices_for_light_polarised": {"across c": 3.514, "along c": 3.271}}, "structure": {"cell": {"a": 3.891, "c": 8.831}, "sites": [["Bi", "1a", 0, 0, 0], ["Bi", "1b", 0.5, 0.5, 0.2859], ["Cu", "2c", 0.5, 0, 0.6604], ["O", "2c", 0.5, 0, 0.1394], ["Se", "1a", 0, 0, 0.4735], ["S", "1b", 0.5, 0.5, 0.8097]], "relaxed_in": "r²SCAN", "starting_structure": "a calculated one from the Open Quantum Materials Database"}, "ground_state": {"method": "r²SCAN", "program": "dft", "energy_above_hull_meV_per_atom": 0, "magnetic_order": "none"}, "notes_on_the_results": {"notes": ["The electrons' response keeps r²SCAN's own gap, which is about 0.7 eV on its k-mesh, though a mesh can miss the band edges. The cell is clamped, as above its acoustic resonances, so the part that a piezoelectric strain adds is left out.", "The product n³r is largest for about the same light and field as r.", "The ratio of n³r to the clamped permittivity along the field is largest for about the same light and field as r."]}, "run_times": {"this_property": ["r²SCAN DFPT Raman tensors and χ⁽²⁾ with their ground state (8 atoms, 108 k-points, 864-point k-mesh for the density and further k-points of its own for the field's response): 4.9 min on 16 vCPUs (AMD EPYC).", "r²SCAN DFPT Γ-point phonons, permittivity and Born charges with their ground state (8 atoms, 294 k-points, further k-points of its own for the field's response): 65 s on 16 vCPUs (AMD EPYC).", "r²SCAN DFPT Γ-point phonons with their ground state (8 atoms, 1,152 k-points): 90 s on 16 vCPUs (AMD EPYC).", "Together these used 2.0 vCPU-hours."]}}